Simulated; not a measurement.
{"step": "AlH(CH3)2Cl* + Rh(PF3)2* → Rh(CH3)(PF3)2* + AlH(CH3)Cl*", "face": "RhAl(110)", "about": "Part of a network of reactions for the thermal atomic layer deposition of RhAl on itself. The slab was cut from the crystal at rev-vdW-DF2's lattice (a = 2.990 Å), and is 6.4 Å thick, with its lowest 50% of atoms held and Al and Rh outermost. In rev-vdW-DF2 it had the lowest surface energy of 8 endings of 5 low-index faces that aren't polar, each in its smallest cell, at chemical potentials midway between those of the film's equilibria with its two neighbouring solids. In rev-vdW-DF2's tests of this slab with Cl, CO and an adatom, a finer k-mesh than the energies' moved an energy of adsorption by up to 0.04 eV (2.3%), a wider cell (where the site was the same) by 0.009 eV (0.5%), and more held layers by 0.06 eV (3.7%), where the percentages are of those energies' mean size.", "method": "Plane-wave PAW DFT in our DFT code. rev-vdW-DF2 made the structures and vibrations, from starts that learned potentials proposed, and r²SCAN+rVV10, optB88-vdW and RPBE are single points on those structures. optB88-vdW is close kin to rev-vdW-DF2, so their agreement shows little, and RPBE has no dispersion, so it binds large fragments too weakly. A star marks what is adsorbed. Each fragment is alone in its cell on a clean face, where a film that grows is crowded and rough. Energies are electronic, with no zero-point energy unless they say so. The slab is Al32Rh32, with its lowest 32 atoms held, in a cell of 1.01 nm² by 25 Å, with a dipole correction. Its k-mesh is 2×2 shifted for structures and 3×3 for energies, which are extrapolated from a Gaussian smearing of 0.2 eV. Each energy had a search for lower electronic states. rev-vdW-DF2's also tested for a magnet, and the other methods have spin only where it found one. Reactants and products are each at their lowest found, and apart, from runs that aren't among those timed here.", "search": "The learned potential PET-MAD began 36 scans and 80 guesses with the bonds half made, and refined the lowest.", "known_errors": ["Against 9 binding energies of H, O and small molecules on Ru, Rh and Ir, derived from measurements, the mean absolute error was 0.33 eV (29% of the mean size) in rev-vdW-DF2, 0.49 (43%) in r²SCAN+rVV10, 0.33 (29%) in optB88-vdW and 0.29 (25%) in RPBE. In rev-vdW-DF2, all of them were too strong. RPBE's error is mostly that of NH₃ and two alkanes, which it binds too weakly or not at all. In rev-vdW-DF2, 7 differences between them of over 0.2 eV (0.61 on average) were 25% off, and 100% had the right sign. So rev-vdW-DF2 missed our pass mark (0.2 eV and 25%, with differences under 50% off and 85% right in sign). Trends between faces are barely tested. No measured case had a halogen, a precursor or a large ligand, or was on Mo or a compound.", "In all 26 whole reactions that were checked against tabulated enthalpies (of metal halides, carbonyls and RuO₄), all four methods put the way from the gaseous precursor to the film too far uphill, by a mean 1.6 to 1.9 eV a molecule (47% to 57% of the mean size). Their spread doesn't show this error, and how it's shared among the steps is unknown.", "A random 162 steps were searched again on PET-MAD alone, about three times as hard and from another seed. In rev-vdW-DF2 its top was over 0.1 eV lower (about 14% of a typical barrier) in 24, and that much higher in 11. Only 10 of the lower ones were converged saddles that lead to the products, and those were at most 0.5 eV lower.", "As a test of the program alone, VASP made r²SCAN+rVV10 single points on the same structures for 1099 steps of smaller fragments without spin. Its barriers differed from our DFT code's by a mean 0.004 eV (0.6% of their mean size), and by at most 0.03."], "outcome": "Its barrier is unknown, which doesn't show that the step is slow. The search with the potential found no path from these reactants to these products.", "reaction_energy_eV": {"rev-vdW-DF2": 0.41, "r²SCAN+rVV10": 0.47, "optB88-vdW": 0.37, "RPBE": 0.37, "range": "0.10 eV, 25% of their mean size (0.10 eV without RPBE)", "signs": "agree"}, "notes": ["Whatever has over nine atoms other than H is in a wider cell than the rest. Each energy is taken against its own cell's clean slab."], "notes_on_the_results": {"doubts": ["AlH(CH3)2Cl* is 1.09 eV higher in rev-vdW-DF2 in the lowest pose found with no bond past the usual limit."]}, "run_times": ["a search for a fragment's poses with the learned potential PET-MAD (123 atoms): 632 s on 16 vCPUs (AMD EPYC).", "a search for a step's saddles with the learned potential PET-MAD (132 atoms): 3,083 s on 16 vCPUs (AMD EPYC)."]}